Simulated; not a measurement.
{"property": "capture of carriers at a defect's level", "host": "4H-SiC", "formula": "SiC", "space_group": "P6_3mc", "defect": "C on a site of Si next to vanadium (V, which isn't a vacancy) on a site of Si", "symbol": "C_Si–V_Si", "level": "(0/-1)", "lies_on": "the quasi-cubic site of Si and the quasi-cubic site of Si", "series": ["Capture at the levels of C_Si–V_Si in 4H-SiC", "Capture at the (0/-1) level of C_Si in 4H-SiC, alone and with a neighbouring defect", "Capture at the (0/-1) level of V_Si in 4H-SiC, alone and with a neighbouring defect"], "method": "Every value is calculated by DFT, and not measured, in our plane-wave PAW DFT code. Each is under its method's name: the screened hybrid HSE06; DD-r²SCAN, which is r²SCAN with a share of 1/ε∞ = 0.151 of unscreened exact exchange; the middle-range hybrid HISS; or plain r²SCAN, whose gap is too narrow. The cell has 160 sites, on r²SCAN's lattice, with a shifted 2×2×2 k-mesh and smooth cutoffs centred on 390 eV (HSE06, DD-r²SCAN, HISS and r²SCAN). Each charge's start came from a search of many sites, shapes and spins in r²SCAN and HSE06, on an earlier build. HSE06 relaxed those starts. To find two states that a downhill path joins, one charge's structure is then given the other charge and relaxed. Each method relaxed both states at those spins, and followed each along the line through the minima, with closed shells kept unpolarised. Lower electronic states were searched for at both minima's structures, and not at the other points. The points take a looser SCF tolerance than the default, which moved a test's energy by under 0.2 meV. Where the carrier leaves its orbital on the defect, the difference of the two curves is extended as a straight line. Levels have Kumagai and Oba's correction (Phys. Rev. B 89, 195205), and count from that method's own band edges. The ions beyond the cell are added, as a second vibration that a point charge displaces, to the relaxation energies, Huang–Rhys factors, light, barriers and cross-sections. Cross-sections follow Alkauskas, Yan and Van de Walle (Phys. Rev. B 90, 075202), on each method's anharmonic curves. All take HSE06's electron–phonon coupling with the bands within 26 meV of the edge, uncorrected for the cell's charge, and a point charge's Sommerfeld factor at HSE06's harmonic mean mass. That analysis is by our own code. There is no spin–orbit coupling, dispersion term, vibrational entropy or narrowing of the gap by vibrations.", "lab_check": {"result": "This kind missed most of the marks that were set before it was compared with measurements. Only its levels passed. The figures are HSE06's, mostly for Si, Ge and GaN, and no gate oxide or silicon nitride was checked.", "levels": "Passed in HSE06 and DD-r²SCAN, and missed in the other two. 55 of 57 were found, and missed by 0.13 eV on average (10% of the gap), and by up to 0.67. DD-r²SCAN's missed by 0.13, HISS's by 0.18 and r²SCAN's by 0.28. Differences within a host missed by 0.14 eV, which is 90% of their mean size, though those over 0.2 eV had the right sign in 93% of pairs. The only three in oxides (Ga₂O₃ and ZnO) were all about 0.4 eV too shallow (34 to 71% of their depth). HSE06's gaps of GaN and AlN are 8% too narrow, and the other hybrids' 5 to 16% too wide. Oxides' gaps may be further off.", "relaxation_energies": "Missed. 20 were too large by 0.17 eV on average (53% of the measured mean), as an offset and not a factor, and the other hybrids' were larger still. In GaN about 0.07 eV of that comes from how the measured ones are defined. Changes within a host were good to 28%, and those over 0.1 eV had the right sign in 96% of pairs. Ten phonon energies were 37% too low, largely as they leave out the ions beyond the cell.", "light": "Missed. All 16 energies were too low, by 0.45 eV on average (17%; DD-r²SCAN's missed by 12% and HISS's by 11%) and by up to 1.3 in ZnO, though changes over 0.2 eV within a host all had the right sign. Ten widths in GaN were within 11% on average, but their order was unreliable.", "cross_sections": "Missed badly. 30 of 44 got a value. The 16 that release under three times their relaxation energy were off by a median factor of 10, and by up to 10⁵. The other 14 were off by a median factor of about 6,000, and by up to 10¹⁰ or more, nearly all too low, as were all 7 at attractive centres.", "barriers": "Missed. The cross-sections' own had a value for only 11, which missed by 0.02 eV on average, or as much as their size. Of the 16 classical barriers on the curves, 8 were under 0.1 eV, and the rest were 0.12 to 2.3 eV. So a high barrier or a small cross-section here doesn't show that the real capture is slow."}, "known_error": "A random sample, of 69 levels of 25 defects, was repeated in HSE06 in a cell about twice as large, at one k-point. In gaps over 2 eV the levels moved by 0.3% of the gap on average, the relaxation energies by 1.5% of their mean and the barriers by 5% of theirs. In narrower gaps those were 1.3%, 7% and 27%, the last mostly in a few cases. Cross-sections typically moved under twofold, but at worst by over 10⁵ (in Ge). By the later, fuller set of those repeats, about one in nine distances between the minima, and one in seven Huang–Rhys factors, moved by 10% or more. Searching 26 crossings in all coordinates changed their barriers by about 20% of their mean, and lowered 5 by over 0.1 eV. In a small cell, VASP's HSE06 repeated 172 sums of the two relaxation energies to 0.3% of their mean in the wider gaps, and to 0.5% in the narrower. In one more it ended in another electronic state, and was 55% higher. A barrier that rests on an extended curve is rough. Searching 61 defects again, with three times the random moves, found a lower state at 7 of their 183 stable charges (4%).", "definitions": "Q is the mass-weighted distance along the straight line from the higher charge's minimum (x = 0) to the lower's (x = 1). A charge's relaxation energy is its energy at the other's structure above its own minimum. Its phonon energy is from the cell's curvature along Q about that minimum, and its Huang–Rhys factor counts the phonons in its relaxation. A barrier on the curves is the least classical energy at which the two states meet, with the carrier at its band's edge. Tunnelling or a crossing off the line can make a real activation energy far lower, and a repulsive centre's field adds to it. Marcus's is (released − λ)²/4λ, for the mean relaxation energy λ, where the two are within twofold. A capture is inverted if it releases more than the final charge's relaxation energy. Light's energies are vertical ones, between the level and that band's edge. They're given where they lie in the gap and both charges keep the carrier on the defect, and don't show that it glows. A width is at half height, for a Gaussian. It takes one vibration along the line for all those in the cell, and so is narrower than they would give wherever soft and stiff ones both take part. A cross-section is for direct capture by many phonons alone, into one final structure, and is the coefficient over √(3kT/m), with the density-of-states mass. It leaves out capture through excited or hydrogen-like states, other vibrations, Auger capture and light, so a real one can be far larger. The carrier is taken to be in its band, though many oxides trap holes by themselves. A host's atom between the sites, with an empty site beside it, has sometimes just swung aside by about 1 Å, with its bonds whole. A small v is a vacancy.", "band_gap_eV": {"HSE06": 3.14, "DD-r²SCAN": 3.5, "HISS": 3.68, "r²SCAN": 2.61}, "level_above_valence_band_eV": {"HSE06": 2.03, "DD-r²SCAN": 2.11, "HISS": 2.06, "r²SCAN": 1.82}, "distance_between_the_minima_u½Å": {"HSE06": 0.62, "DD-r²SCAN": 0.61, "HISS": 0.65, "r²SCAN": 0.58}, "longest_move_of_an_atom_Å": {"HSE06": 0.07, "DD-r²SCAN": 0.07, "HISS": 0.07, "r²SCAN": 0.06}, "part_of_each_relaxation_energy_from_ions_beyond_the_cell_eV": 0.09, "states": [{"charge": 0, "net_spin_μB": 1, "structure_in_HSE06": "One C lies on a 4-fold site of Si, with 4 C at 1.62 to 1.67 Å. Those two atoms are 3.07 Å apart.", "relaxation_energy_eV": {"HSE06": 0.37, "DD-r²SCAN": 0.37, "HISS": 0.41, "r²SCAN": 0.32}, "phonon_energy_meV": {"HSE06": 79, "DD-r²SCAN": 80, "HISS": 82, "r²SCAN": 77}, "Huang_Rhys_factor": {"HSE06": 4.2, "DD-r²SCAN": 4.2, "HISS": 4.7, "r²SCAN": 3.7}}, {"charge": -1, "net_spin_μB": 2, "structure_in_HSE06": "One V lies on a 4-fold site of Si, with 4 C at 2.01 to 2.05 Å. One C lies on a 4-fold site of Si, with 4 C at 1.61 to 1.68 Å. Those two atoms are 3.06 Å apart.", "relaxation_energy_eV": {"HSE06": 0.36, "DD-r²SCAN": 0.37, "HISS": 0.42, "r²SCAN": 0.31}, "phonon_energy_meV": {"HSE06": 77, "DD-r²SCAN": 78, "HISS": 80, "r²SCAN": 75}, "Huang_Rhys_factor": {"HSE06": 4.3, "DD-r²SCAN": 4.3, "HISS": 4.8, "r²SCAN": 3.8}}], "electron_capture": {"reaction": "C_Si–V_Si(0) + e⁻ → C_Si–V_Si(-1)", "centre": "neutral", "energy_released_eV": {"HSE06": 1.11, "DD-r²SCAN": 1.39, "HISS": 1.62, "r²SCAN": 0.79}, "Marcus's_barrier_eV": {"HSE06": 0.38, "DD-r²SCAN": 0.72, "HISS": 0.87, "r²SCAN": 0.18}, "emitted_light_eV": {"HSE06": 0.75, "DD-r²SCAN": 1.03, "HISS": 1.2, "r²SCAN": 0.48}, "its_width_at_0_K_eV": {"HSE06": 0.42, "DD-r²SCAN": 0.42, "HISS": 0.46}, "absorbed_light_that_frees_the_carrier_eV": {"HSE06": 1.47, "DD-r²SCAN": 1.76, "HISS": 2.03, "r²SCAN": 1.11}, "doubts_on_the_cross_section": "In HSE06 the capture releases over three times its relaxation energy, where one vibration gives far too little, and other routes usually take over.", "direct_multiphonon_cross_section_at_300_K_cm²": {"HSE06": 1.8e-18, "DD-r²SCAN": 5.5e-20, "HISS": 1.3e-20, "r²SCAN": 1.9e-17}, "its_range_among_the_hybrids_in_decades": 2.1, "in_HSE06": {"coupling_eV_per_u½Å": 0.016, "coupling_taken_at": "C_Si–V_Si(-1)", "Sommerfeld_factor_at_300_K": 1.0, "coefficient_at_300_K_cm³_per_s": 3.5e-11, "cross_section_cm²": {"150 K": 2.1e-18, "450 K": 2.1e-18}, "its_activation_energy_near_300_K_eV": 0.0}}, "hole_capture": {"reaction": "C_Si–V_Si(-1) + h⁺ → C_Si–V_Si(0)", "centre": "attractive", "energy_released_eV": {"HSE06": 2.03, "DD-r²SCAN": 2.11, "HISS": 2.06, "r²SCAN": 1.82}, "Marcus's_barrier_eV": {"HSE06": 1.91, "DD-r²SCAN": 2.06, "HISS": 1.64, "r²SCAN": 1.77}, "emitted_light_eV": {"HSE06": 1.67, "DD-r²SCAN": 1.74, "HISS": 1.65, "r²SCAN": 1.5}, "its_width_at_0_K_eV": {"HSE06": 0.42, "DD-r²SCAN": 0.42, "HISS": 0.45, "r²SCAN": 0.39}, "absorbed_light_that_frees_the_carrier_eV": {"HSE06": 2.39, "DD-r²SCAN": 2.47, "HISS": 2.48, "r²SCAN": 2.13}, "doubts_on_the_cross_section": "In HSE06 the capture releases over three times its relaxation energy, where one vibration gives far too little, and other routes usually take over. An attractive centre often captures much faster through its hydrogen-like states.", "direct_multiphonon_cross_section_at_300_K_cm²": {"HSE06": 2.5e-23, "DD-r²SCAN": 6.5e-24, "HISS": 9.1e-23, "r²SCAN": 1.7e-22}, "its_range_among_the_hybrids_in_decades": 1.1, "in_HSE06": {"coupling_eV_per_u½Å": 0.014, "coupling_taken_at": "C_Si–V_Si(0)", "Sommerfeld_factor_at_300_K": 13.0, "coefficient_at_300_K_cm³_per_s": 2.3e-16, "cross_section_cm²": {"150 K": 3.1e-23, "450 K": 4.7e-23}, "its_activation_energy_near_300_K_eV": 0.02}}, "agreement_between_methods": {"the_level_lies": {"in the gap's upper half": "HSE06, DD-r²SCAN, HISS and r²SCAN"}, "the_lower_barrier_on_the_curves_is": {"the electron's": "HSE06, DD-r²SCAN, HISS and r²SCAN"}, "the_electron's_capture_is": {"inverted": "HSE06, DD-r²SCAN, HISS and r²SCAN"}, "the_hole's_capture_is": {"inverted": "HSE06, DD-r²SCAN, HISS and r²SCAN"}, "range_of_λ_among_the_hybrids_as_percent_of_its_mean": 13}, "atoms_in_HSE06": {"orbital_that_takes_the_carrier": "By Löwdin's projections at x = 0.5 and one k-point, which can make like atoms differ, it has 84% on V1 (mostly d), and 1% on the half of the atoms that is furthest from the defect.", "bonds_and_near_distances_that_change_most_Å_from_0_to_-1": ["C7–V1 1.978 → 2.045", "C8–V1 1.980 → 2.046", "C2–V1 1.992 → 2.050", "C6–V1 1.960 → 2.012", "Si1–C2 1.940 → 1.895", "C2–Si2 1.936 → 1.893"], "columns": "atom | place at x = 0, in Å from the defect's middle | move to x = 1, in Å | moments at x = 0 and 1, in μB | Bader charges likewise", "nearest_atoms": ["V1 | 1.53 0.01 -0.03 | -0.01 -0.01 -0.01 | 0.95 1.76 | 1.66 1.52", "C1 | -1.53 -0.01 0.03 | 0.00 0.02 -0.01 | 0.01 0.01 | 0.09 0.09", "C2 | -0.23 0.78 -0.53 | -0.04 0.04 -0.03 | -0.01 0.01 | -1.79 -1.89", "C3 | -2.88 0.78 -0.52 | -0.01 0.00 0.00 | 0.00 0.00 | -2.10 -2.11", "C4 | -1.51 -0.01 1.70 | 0.00 0.00 0.00 | 0.00 0.00 | -2.11 -2.12", "C5 | -1.51 -1.58 -0.52 | 0.00 0.00 -0.01 | 0.00 0.00 | -2.10 -2.11", "C6 | 1.60 -1.86 -0.63 | 0.00 -0.06 -0.01 | 0.00 0.01 | -2.57 -2.69", "C7 | 3.19 0.91 -0.61 | 0.05 0.04 -0.03 | -0.01 0.02 | -2.58 -2.71", "C8 | 1.59 0.01 1.95 | 0.00 -0.01 0.05 | 0.00 0.01 | -2.57 -2.69", "Si1 | -0.01 0.86 -2.45 | -0.01 0.01 0.02 | 0.00 0.01 | 2.81 2.82", "Si2 | 0.00 2.62 0.04 | -0.01 -0.01 -0.01 | 0.00 0.01 | 2.82 2.83"]}, "curves_in_HSE06": {"columns": "x | Q in u½Å | the cell's energy in eV above its own minimum, of C_Si–V_Si(0) | of C_Si–V_Si(-1). Brackets mark a point that the curve leaves out, as one charge's electrons are changing their state there or before it, and a dash one that wasn't obtained.", "points": ["-2.89 | -1.78 | 2.610 | 4.259", "-2.15 | -1.32 | 1.409 | 2.782", "-1.43 | -0.88 | 0.608 | 1.644", "-0.70 | -0.43 | 0.145 | 0.803", "0.00 | 0.00 | 0.000 | 0.274", "0.25 | 0.15 | 0.018 | 0.154", "0.50 | 0.31 | 0.070 | 0.068", "0.75 | 0.46 | 0.157 | 0.017", "1.00 | 0.62 | 0.277 | 0.000", "1.72 | 1.06 | 0.799 | 0.138", "2.50 | 1.54 | 1.652 | 0.596", "3.30 | 2.03 | 2.823 | 1.395", "4.16 | 2.56 | 4.359 | 2.594"]}, "host_crystal": {"primitive_cell_Å": ["3.0779 0.0000 0.0000", "-1.5390 2.6655 0.0000", "0.0000 0.0000 10.0772"], "supercell_matrix": [[0, 4, 0], [2, -1, -1], [-5, -2, 0]], "nearest_image_Å": 12.3, "means_over_directions_in_r²SCAN": {"optical_permittivity": 6.64, "static_permittivity": 10.0, "mean_longitudinal_optical_phonon_meV": 121}, "masses_of_one_band_and_valley_in_HSE06": {"electron": {"density_of_states": 0.35, "harmonic_mean": 0.34}, "hole": {"density_of_states": 1.6, "harmonic_mean": 0.68}}}, "run_times": ["HSE06 relaxation and search for lower electronic states in our DFT code, 3 runs (160 atoms): 28 to 31 s each on one H100.", "HSE06 in our DFT code: both charges' relaxations, the points of both curves, and the searches for lower electronic states (160 atoms): 260 s on one H100.", "HSE06 relaxation of the perfect supercell, and band edges in the primitive cell, in our DFT code (160 atoms): 12 s on one H200.", "HSE06 electron–phonon couplings with the band edges in our DFT code (160 atoms): 158 s on one H100.", "DD-r²SCAN in our DFT code: both charges' relaxations, the points of both curves, and the searches for lower electronic states (160 atoms): 299 s on one H100.", "DD-r²SCAN relaxation of the perfect supercell, and band edges in the primitive cell, in our DFT code (160 atoms): 15 s on one H100.", "HISS in our DFT code: both charges' relaxations, the points of both curves, and the searches for lower electronic states (160 atoms): 309 s on one H100.", "HISS relaxation of the perfect supercell, and band edges in the primitive cell, in our DFT code (160 atoms): 33 s on one H200.", "r²SCAN in our DFT code: both charges' relaxations, the points of both curves, and the searches for lower electronic states (160 atoms): 1,256 s on 32 vCPUs (AMD EPYC 9755).", "r²SCAN relaxation of the perfect supercell, and band edges in the primitive cell, in our DFT code (160 atoms): 17 s on 32 vCPUs (AMD EPYC)."]}